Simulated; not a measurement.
{"formula": "UFe3B2", "space_group": "P6/mmm", "property": "electron–phonon coupling and superconductivity", "method": {"name": "An attempt at harmonic phonons and their coupling to the electrons by linear response in r²SCAN, without spin–orbit coupling", "program": "dft", "known_error": "In our tests, several metals that have been made had an imaginary phonon in PBEsol, and of the 48 that didn't, three had one in r²SCAN. None of those had U or a heavier element."}, "notes": ["The run wasn't on the structure given, but on the one to which it relaxes again in r²SCAN without moments.", "The remaining notes are on the crystal's structure and ground state.", "r²SCAN puts the magnetic metals Cr, Fe and Co too low in energy beside many of their compounds, so one that has been made can seem unstable, most of all where that element is among its competing phases.", "A partly filled 5f shell has several states in r²SCAN, and a calculation can end in one that is up to 0.1 eV per atom above the lowest, with another gap and another ranking of the magnetic orders. In our tests, r²SCAN's volumes for metals with moments on uranium ran from 4% too small to 7% too large.", "DFT can miss strong correlation in the 5f bands of uranium, so the real states at the Fermi level may be quite different.", "r²SCAN can give a metal moments that are too large, or that the real one lacks, and can choose the wrong order."], "caution": "The crystal's structure or ground state is in some doubt; see the notes after the results.", "structure": {"cell": {"a": 5.016, "c": 2.997}, "sites": [["U", "1a", 0, 0, 0], ["Fe", "3g", 0.5, 0, 0.5], ["B", "2c", "1/3", "2/3", 0]], "relaxed_in": "r²SCAN", "starting_structure": "a measured one from the Crystallography Open Database"}, "values": {"electron_phonon_coupling_lambda": null, "superconducting_temperature_K": null}, "ground_state": {"method": "r²SCAN", "program": "dft", "energy_above_hull_meV_per_atom": 60, "magnetic_order": "ferrimagnetic"}, "notes_on_the_results": {"notes": ["No value is given. The ground state has moments, which a run in PBEsol didn't keep, and this calculation is of the crystal without them. r²SCAN treats the f electrons of U as ordinary band electrons, which is wrong where they are nearly localised.", "In r²SCAN it has an imaginary harmonic phonon, of 4.5i meV at Γ. The crystal may distort, or be held by its atoms' own motion, or the functional may be wrong. A mode this small can also come from too few k-points. In that phonon, Fe has 100% of the atoms' mean square displacement. That displacement is 100% in the plane of a and b. Of the mean square motion between Fe and its nearest neighbours (B), nearly all is across the bonds.", "The remaining notes are on the crystal's structure and ground state.", "The ground state's moments on uranium are the spins alone, without the orbital moments that spin–orbit coupling brings. The real moments on uranium, and their order, may be quite different, and in many such metals they vanish."]}, "run_times": {"this_property": ["r²SCAN single point, 2 runs (6 atoms): 6 s (200 k-points) and 15 s (1,800 k-points) on 4 vCPUs (Intel Xeon).", "r²SCAN relaxation, 2 runs (6 atoms, 832 k-points): 29 s (2 steps) and 1.8 min (9 steps) on 4 vCPUs (Intel Xeon).", "r²SCAN DFPT electron–phonon coupling with its ground state, Boltzmann resistivity and Eliashberg equations, stopped early after an imaginary phonon (6 atoms, 972 k-points, 36-point q-mesh): 3.5 min on 60 vCPUs (Intel Xeon).", "Together these used 3.6 vCPU-hours."]}}